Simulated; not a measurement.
{"formula": "PdSb2O6", "space_group": "P321", "property": "Bader charges", "method": {"name": "r²SCAN, with Bader's analysis of the density", "program": "our DFT code", "known_error": "In our tests on over 100 crystals, our DFT code's and VASP's mean charges of an element differed by 0.01 e in the median, and by about 0.3 e at most, in perchlorates, where our DFT code's match a calculation with all the electrons."}, "notes": ["A Bader charge is not an oxidation state: in a salt it's usually smaller, and in an alloy it also counts how the atoms share the space.", "Our own script averages the atoms' charges, and gives any maximum of the density on a bond between two like atoms of a non-metal or metalloid to those atoms.", "Electrons between the atoms, as in an electride, count as an atom's unless the density has a maximum there.", "The values leave out spin–orbit coupling.", "The remaining notes are on the crystal's structure and ground state.", "Without a U, r²SCAN can turn an insulating oxide or halide with moments into a metal.", "r²SCAN can give a metal moments that are too large, or that the real one lacks, and can choose the wrong order."], "caution": "The crystal's structure or ground state is in some doubt; see the notes after the results.", "structure": {"cell": {"a": 8.947, "c": 4.506}, "sites": [["Pd", "1a", 0, 0, 0], ["Pd", "2d", "1/3", "2/3", 0.4995], ["Sb", "3e", 0.3487, 0, 0], ["Sb", "3f", 0.6826, 0, 0.5], ["O", "6g", 0.0957, 0.5595, 0.251], ["O", "6g", 0.11, 0.238, 0.2461], ["O", "6g", 0.2135, 0.4288, 0.7489]], "relaxed_in": "r²SCAN", "starting_structure": "a calculated one from the Alexandria database"}, "values": {"mean_charges_e": {"Pd": 1.14, "Sb": 3.06, "O": -1.21}, "mean_basin_volumes_Å3": {"Pd": 13.3, "Sb": 9.3, "O": 12.0}}, "ground_state": {"method": "r²SCAN", "program": "our DFT code", "energy_above_hull_meV_per_atom": 90, "magnetic_order": "antiferromagnetic", "kind_of_order_is_decided_in_this_method": false}, "notes_on_the_results": {"notes": ["The remaining notes are on the crystal's structure and ground state.", "The crystal lies 90 meV per atom above another structure of this formula, one built by analogy with a form of NiSb₂O₆, in space group P4_2/mnm.", "The magnetic order is undecided, since the lowest states are too close to rank with confidence."]}, "run_times": {"this_property": ["Our DFT code, r²SCAN single point with Bader charges (54 atoms, 180 k-points, spin-polarised): 12 min on 16 vCPUs (Intel Xeon)."]}}